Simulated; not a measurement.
{"formula": "C10H18N2O8Zn", "space_group": "P2_1/c", "property": "spin–orbit splittings at the band edges", "method": {"name": "r²SCAN with spin–orbit coupling", "program": "dft", "known_error": "In our tests on 11 semiconductors with no atom heavier than tellurium, r²SCAN's split-off energies were typically 5% under the measured ones (in Carrier and Wei, arXiv:cond-mat/0403409), while its gaps are usually too narrow, and its spin splittings have had only one test against measurement (Sakano et al., arXiv:1205.3005)."}, "notes": ["The bands, and so the gap, were made self-consistent with spin–orbit coupling, with no atom moved.", "The crystal has an inversion, which with time reversal keeps every level twofold, so no band's spins are split.", "Coordinates of k are in the reciprocal axes of the conventional cell.", "The remaining notes are on the crystal's structure and ground state.", "The gap in r²SCAN+rVV10 is typically 20 to 30% too narrow, by our tests."], "caution": "The crystal's structure or ground state is in some doubt; see the notes after the results.", "values": {"r²SCAN_gap_without_the_coupling_eV": 3.38, "r²SCAN_gap_with_the_coupling_eV": 3.38, "valence_top_at": "zone-boundary point k = (0.5, 0, 0)", "conduction_bottom_at": "zone-boundary point k = (0.5, 0, 0)", "valence_spin_splitting_meV": 0, "valence_spin_splitting_coefficient_α_eV_Å": 0, "conduction_spin_splitting_meV": 0, "conduction_spin_splitting_coefficient_α_eV_Å": 0}, "structure": {"cell": {"a": 8.327, "b": 11.795, "c": 7.905, "beta": 114.98}, "sites": [["N", "4e", 0.4272, 0.2171, 0.0264], ["H", "4e", 0.1146, 0.7065, 0.5533], ["H", "4e", 0.1226, 0.6594, 0.745], ["H", "4e", 0.162, 0.2411, 0.9423], ["H", "4e", 0.3265, 0.1233, 0.4184], ["H", "4e", 0.3104, 0.6843, 0.2906], ["H", "4e", 0.374, 0.6289, 0.5176], ["H", "4e", 0.4514, 0.563, 0.364], ["H", "4e", 0.4686, 0.6216, 0.8747], ["H", "4e", 0.5286, 0.1601, 0.4082], ["Zn", "2a", 0, 0, 0], ["C", "4e", 0.0077, 0.0352, 0.3829], ["C", "4e", 0.0345, 0.5785, 0.9665], ["C", "4e", 0.2677, 0.1774, -0.0042], ["C", "4e", 0.418, 0.6437, 0.4075], ["C", "4e", 0.4541, 0.1646, 0.4932], ["O", "4e", 0.0183, 0.0802, 0.2449], ["O", "4e", 0.0773, 0.6731, 0.9265], ["O", "4e", 0.1451, 0.6391, 0.6349], ["O", "4e", 0.239, 0.0771, 0.0234]], "relaxed_in": "r²SCAN+rVV10", "starting_structure": "a measured one from the Crystallography Open Database"}, "ground_state": {"method": "r²SCAN+rVV10", "program": "dft", "energy_above_hull_meV_per_atom": 180, "magnetic_order": "none"}, "notes_on_the_results": {"notes": ["Without the coupling, neither edge is a threefold level that lies clear of the other bands, so no split-off energy is given.", "The remaining notes are on the crystal's structure and ground state.", "The crystal's relaxation moved far from the starting structure.", "Its volume ends 5% smaller than in the measured structure from which it began. The calculation leaves out thermal and zero-point expansion."]}, "run_times": {"this_property": ["r²SCAN single point, 2 runs (78 atoms): 8 s (20 k-points) and 20 s (60 k-points) on 16 vCPUs (AMD EPYC).", "r²SCAN single point with band energies, 2 runs (78 atoms, 20 k-points): 20 s (bands at 30 k-points) and 21 s (bands at 69 k-points) on 16 vCPUs (AMD EPYC).", "r²SCAN+SOC single point with band energies (78 atoms, 20 k-points, with a search for the band edges over many further k-points): 41 s on 16 vCPUs (AMD EPYC).", "Together these used 29 vCPU-minutes."]}}